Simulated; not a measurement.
{"film": "amorphous Ga–Zn oxide (Ga:Zn = 5:1)", "defect": "one added H", "method": "Plane-wave PAW DFT in VASP 6.6.1, with the potentials In_d, Ga_d_GW, Zn, O and H, at 450 eV, in a periodic amorphous cell of about 72 metal atoms, made self-consistent at the one k-point (¼, ¼, ¼). Each run begins with a rough one in PBEsol, which in a charged cell gives a BRMIX warning, as it starts from neutral atoms. Every run is a single point at a structure that r²SCAN relaxed in our DFT code, in a cell that a learned potential had quenched. A defect's structure is a minimum from a search about one site. It needn't be the lowest there, nor its charge the stable one. The cell has one defect for about 100 O, and a uniform background cancels any charge. Its O are matched to the perfect film's by the least movement, which also names any vacant site, and a distance from the defect is from the nearest of that site and its H. r²SCAN and LAK are meta-GGAs, and HSE06 is a screened hybrid. A quadrupole coupling, as NMR sees it, is C_Q = eQV_zz/h, where V_zz is the largest principal value in size of the electric field gradient at the nucleus, with the atoms at rest and no spin. η is that tensor's asymmetry, from 0 to 1, and near 1 the sign of C_Q means little. Q is 2.85783 for ²H, −25.58 for ¹⁷O, 772 for ¹¹⁵In, 107 for ⁷¹Ga and 122 for ⁶⁷Zn, in mb (Pyykkö, Mol. Phys. 116, 1328, 2018), the last good to 8%. The cores are frozen, so their polarisation is left out. The atoms described are any H, any hydroxyl's O, the nearest metal to any H on metal and, where electrons are trapped, the nearby metal or pair of metals whose spheres gain most s electrons in r²SCAN. Beside an H, those must also match the metals that hold the electrons in our DFT code. If that leaves no O or no metal, the most changed one is added, which is that within 4 Å whose 1s level the defect moves most, up or down. In, Ga and Zn count as bonded to O within 2.65, 2.35 and 2.5 Å, and to H within 2.45, 2.2 and 2.25, and H to O within 1.3.", "film's_making": "The film is modelled by 8 cubic, periodic and stoichiometric cells of 174 atoms, with no surface and no hydrogen of their own. A learned potential cooled each from a melt, at 10 K/ps from 1,900 to 700 K, at no pressure. r²SCAN relaxed the cells to zero pressure, though a cube keeps a shear stress of about 1 GPa, and aged them: it put a vacancy (neutral, and +2) or a proton at each O, or a hydride beside each metal atom, relaxed, undid that and relaxed again, and kept any form that was over 0.04 eV lower with no O–O or metal–metal bond. A wider search can still find lower ones. A sputtered or ALD film isn't made so, and its structure may differ.", "known_errors": "Against PySCF's r²SCAN with all electrons in 11 small molecules, the gradients at In, Ga and Zn were on average 10 to 12% too small with the usual potentials, and 2 to 4% with semicore ones, which free the next s and p shells. With either they were about 4% too small at O, and 3% too large at H. In four cells of amorphous InGaZnO₄, semicore potentials raised In's by 10%, Ga's by 9% and Zn's by 4%. No value here is corrected for that. In five defects' cells with the usual potentials, a cutoff of 600 eV or four k-points moved an element's in r²SCAN by under 1% on average. No larger cell was tried, and no second code has repeated a film.", "lab_check": "Against seven measured couplings of Zn, Ga and O in crystalline oxides and hydroxides, r²SCAN's median miss was 20%, which misses our bar of 15%, LAK's 20% and HSE06's 18%. r²SCAN's were 20 to 26% too small at three Ga, 43% at the one Zn, and up to 17% too large at three O. With semicore potentials, which we tried afterwards, its median miss was 18%. We found none at In or H, or in a film.", "series": "Quadrupole couplings: added H atoms in amorphous Ga–Zn oxide (Ga:Zn = 5:1)", "cell": {"name": "cell 8, site 161", "atoms_with_no_defect": "Ga60 Zn12 O102", "side_Å": 12.8, "film's_density_g/cm³": 5.2}, "charge": "−1", "hydrogen_is": "a hydroxyl", "atoms_within_4_Å_of_the_defect_or_described_below,_by_their_numbers_in_this_cell,_xyz_in_Å": "H 174: 0.00 0.00 0.00; O 148: -0.97 0.08 0.22; O 152: 1.34 0.06 -0.89; Ga 9: -1.25 1.96 0.26; Ga 57: 0.40 -0.63 -2.30; Ga 30: -2.19 -1.30 -0.61; Zn 71: 1.06 -0.61 2.36; O 157: -0.77 -1.99 -1.64; O 170: -1.18 2.37 -1.47; Ga 58: 0.74 1.80 2.45; O 101: 0.02 3.00 1.07; Ga 13: 2.95 0.86 -1.09; O 108: 1.06 -2.57 1.85; O 73: -2.99 -0.12 -1.79; O 163: -0.57 0.56 -3.43; O 80: -3.17 -1.27 0.96; O 124: -2.92 1.97 1.05; Zn 65: -3.13 0.28 2.02; Ga 26: -2.30 1.41 -2.65; O 161: 3.06 -0.37 2.22; O 164: 1.67 -3.30 -1.17; O 89: 1.68 -1.44 -3.31; O 172: 2.99 2.63 -0.37", "about_this_form": ["Its H is bonded as at charge +1, and metals nearby trap the two further electrons. Except in Ga-rich films with no In, such forms nearly always lie over their site's form at +1 in HSE06, even with the Fermi level at the conduction edge."], "nuclei": [{"nucleus": "²H of atom 174", "is": "a hydroxyl's H", "neighbours_(and_how_many_O_each_metal_has)": "nearest O at 1.001 and 1.61 Å; its O has Ga at 1.90 Å (4 O), Ga at 2.01 Å (5 O)", "C_Q_MHz": {"r²SCAN": 0.186, "LAK": 0.183, "HSE06": 0.186}, "η": {"r²SCAN": 0.1, "LAK": 0.11, "HSE06": 0.1}}, {"nucleus": "¹⁷O of atom 148", "is": "a hydroxyl's O", "neighbours_(and_how_many_O_each_metal_has)": "Ga at 1.90 Å (4 O), Ga at 2.01 Å (5 O); H at 1.001 Å", "from_the_defect_Å": 1.0, "in_the_perfect_film": "Ga at 1.88 Å (4 O), Ga at 1.98 Å (4 O), Zn at 2.00 Å (4 O)", "moved_from_there_Å": 0.49, "in_the_perfect_film_in_r²SCAN": {"C_Q_MHz": 5.39, "η": 0.33}, "C_Q_MHz": {"r²SCAN": 5.95, "LAK": 5.89, "HSE06": 6.09}, "η": {"r²SCAN": 0.45, "LAK": 0.54, "HSE06": 0.43}}, {"nucleus": "⁷¹Ga of atom 58", "is": "a metal with a share of the trapped electrons", "neighbours": "O at 1.92, 1.95 and 1.96 Å; nearest metal Zn at 2.43 Å", "from_the_defect_Å": 3.13, "in_the_perfect_film": "O at 1.86, 1.90, 1.91, 1.93 and 2.13 Å; nearest metal Ga at 2.76 Å", "moved_from_there_Å": 1.56, "s_electrons_gained_in_r²SCAN": 0.19, "in_the_perfect_film_in_r²SCAN": {"C_Q_MHz": -16.5, "η": 0.54}, "C_Q_MHz": {"r²SCAN": -21.6, "LAK": -23.1, "HSE06": -22.8}, "η": {"r²SCAN": 0.25, "LAK": 0.23, "HSE06": 0.24}}, {"nucleus": "⁶⁷Zn of atom 71", "is": "a metal with a share of the trapped electrons", "neighbours": "O at 2.02, 2.02 and 2.03 Å; nearest metal Ga at 2.43 Å", "from_the_defect_Å": 2.66, "in_the_perfect_film": "O at 2.00, 2.00, 2.03 and 2.03 Å; nearest metal Ga at 3.12 Å", "moved_from_there_Å": 1.3, "s_electrons_gained_in_r²SCAN": 0.1, "in_the_perfect_film_in_r²SCAN": {"C_Q_MHz": 22.6, "η": 0.57}, "C_Q_MHz": {"r²SCAN": -20.8, "LAK": -21.6, "HSE06": -22.2}, "η": {"r²SCAN": 0.2, "LAK": 0.19, "HSE06": 0.19}}], "other_atoms_within_4_Å": {"columns": "the atom (and its neighbours), its distance from the defect in Å, C_Q in MHz in the perfect film in r²SCAN, the same here in r²SCAN, LAK and HSE06, and η here in r²SCAN", "rows": ["O 152 (Ga2, was Ga2Zn) 1.61 5.76 -5.77 -5.45 -5.99 0.82", "Ga 9 (4 O) 2.34 9.9 16.9 17.0 17.6 0.48", "Ga 57 (4 O) 2.42 8.7 9.1 9.1 9.6 0.68", "Ga 30 (5 O, was 4 O) 2.61 -26.0 -21.7 -21.9 -22.6 0.58", "O 157 (Ga3) 2.70 6.64 6.38 5.95 6.59 0.04", "O 170 (Ga3) 3.03 5.05 4.98 4.62 5.17 0.28", "O 101 (Ga3) 3.18 5.65 5.66 5.21 5.89 0.47", "Ga 13 (4 O) 3.26 20.9 20.1 20.3 20.9 0.64", "O 108 (Ga2Zn) 3.34 5.69 5.98 5.63 6.15 0.42", "O 73 (Ga3) 3.49 5.55 5.06 4.74 5.28 0.18", "O 163 (Ga2Zn2) 3.52 3.51 3.47 3.34 3.54 0.67", "O 80 (Ga2Zn) 3.54 4.77 4.64 4.28 4.82 0.17", "O 124 (Ga2Zn) 3.68 -2.81 -2.91 -2.72 -3.07 0.76", "Zn 65 (4 O) 3.74 31.8 35.4 36.0 35.8 0.54", "Ga 26 (6 O) 3.78 -16.5 -16.6 -16.7 -17.1 0.77", "O 161 (Ga2Zn) 3.79 5.13 3.56 3.26 3.69 0.45", "O 164 (Ga2Zn) 3.88 5.46 5.83 5.45 6.00 0.16", "O 89 (Ga2Zn) 3.98 5.30 5.41 4.99 5.61 0.41", "O 172 (Ga3) 4.00 5.50 5.50 5.09 5.73 0.22"]}, "run_times": ["r²SCAN ground state, with core levels and field gradients, in VASP, 2 runs (174 to 175 atoms): 368 to 838 s each on 16 vCPUs (Intel Xeon).", "LAK ground state, with core levels and field gradients, in VASP (175 atoms): 552 s on 16 vCPUs (AMD EPYC).", "HSE06 ground state, with core levels and field gradients, in VASP (175 atoms): 3,916 s on 16 vCPUs (AMD EPYC)."]}